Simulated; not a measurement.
{"material": "ScPd on F-terminated diamond(111)", "family": "contacts to diamond", "design": {"semiconductor": "diamond", "face": "(111)", "contact": "ScPd", "termination": "F"}, "name": "ScPd on F-terminated diamond(111)", "semiconductor": "diamond", "semiconductor_face": "(111)", "contact": "ScPd", "contact_structure": "relaxed from COD 1523179", "contact_space_group": "Pm-3m", "spin": "none, so any magnetic order is left out", "terminating_element": "F", "segregated_element": null, "method": "Periodic cells of alternating semiconductor and contact, each with two interfaces and its own orientation of the contact, which takes the strain. The learned potential PET-MAD chose each cell's endings and arrangement. Our DFT code then relaxed all but the semiconductor's middle in r²SCAN (PAW, 480 eV). A barrier joins r²SCAN's Fermi level to the bulk's HSE06 band edges through the electrostatic potential in that middle, with spin–orbit coupling in the valence edge. It and the interface energy are means of the cell's two interfaces. The interface energy is against the bulk semiconductor and the strained contact, whose strain energy is the learned potential's, at the chemical potentials given, which are in the middle of any range that is left free, and against the pure element for any added atoms. That with no reservoir has each cell at the potentials that favour it least, of those that the two crystals allow. A relaxation has settled once its forces are under 0.12 eV/Å and the next step promises under 0.03 eV, or once they are under 0.35 eV/Å and two steps have gained under 0.03 eV.", "check_against_measurements": {"summary": "This method failed its comparison with measurements on such contacts. Against published hole barriers of 38 contacts on bare or terminated diamond, it was 0.62 eV off (root mean square), and 0.31 eV too high on average. The difference between two contacts or terminations was 0.66 eV off, which ties with the 0.67 eV of predicting none. Compounds and interface energies are unchecked. That comparison came before terminated faces were made to keep their order, and a rerun of most of those cases was no better. The calculated gap is 5.30 eV, against a measured 5.47 (as quoted by Baumann and Nemanich, Journal of Applied Physics 83, 2072, 1998). So these values are this method's, and aren't known to be a real contact's.", "properties": {}}, "notes": ["the interface energy includes the added atoms' binding, against their own gas or crystal, so it can be negative", "every interface is clean and at 0 K; the search lets the outer 3 to 4 Å of each crystal mix, which for a reactive metal can take up most or all of the contact, as that may be only 11 Å thick", "the search is short and can miss the lowest arrangement, and the barriers have no image lowering or band bending", "the k-mesh is shifted to leave out the zone's centre, so states at a band's very edge aren't sampled; a negative barrier means that the Fermi level lies in the band, and its size is rough", "VASP supplied the band edges' small steps from the k-mesh to the true extrema, and the spin–orbit shift", "each face has one terminating atom for each of its outer atoms, and the search favoured arrangements that keep that layer on it under the contact"], "caution": "Some of these results are doubtful; see the notes after them.", "electron_barrier_eV": 0.8, "hole_barrier_eV": 4.5, "hse06_band_gap_eV": 5.3, "interface_energy_J_per_m2": -5.11, "interface_energy_with_no_reservoir_J_per_m2": -4.96, "values_are": "means over the cells", "cells_without_a_result": 0, "barrier_standard_error_eV": 0.57, "barrier_standard_error_is": "from these cells' scatter", "chemical_potentials_against_the_elements_eV": {"C": 0.0, "Sc": -0.93, "Pd": -0.93}, "cells": [{"contact_face": "(110)", "contact_strains_percent": [1.9, -6.4], "area_angstrom2": 43.9, "formula": "C160F16Pd18Sc18", "electron_barrier_eV": 0.23, "hole_barrier_eV": 5.06, "interface_energy_J_per_m2": -4.56, "k_mesh": [6, 4, 1], "largest_force_eV_per_angstrom": 0.212, "relaxation_settled": false, "thickest_mixed_layer_angstrom": 0.0, "contact_atoms": 36, "contact_atoms_over_3.6_angstrom_from_the_semiconductors": 36, "structure_from_the_learned_potential": {"lattice_angstrom": [[0.0, 4.361, 0.0], [-10.071, 0.0, 0.0], [-1.298, -1.224, 38.464]], "species": ["Sc", "Sc", "Sc", "Pd", "Pd", "Pd", "Pd", "Pd", "Pd", "Sc", "Sc", "Sc", "F", "F", "F", "F", "F", "F", "F", "F", "C", "C", "C", "C", "C", "C", "C", "C", "C", "C", "C", "C", "C", "C", "C", "C", "C", "C", "C", "C", "C", "C", "C", "C", "C", "C", "C", "C", "C", "C", "C", "C", "C", "C", "C", "C", "C", "C", "C", "C", "C", "C", "C", "C", "C", "C", "C", "C", "C", "C", "C", "C", "C", "C", "C", "C", "C", "C", "C", "C", "C", "C", "C", "C", "C", "C", "C", "C", "C", "C", "C", "C", "C", "C", "C", "C", "C", "C", "C", "C", "C", "C", "C", "C", "C", "C", "C", "C", "C", "C", "C", "C", "C", "C", "C", "C", "C", "C", "C", "C", "C", "C", "C", "C", "C", "C", "C", "C", "C", "C", "C", "C", "C", "C", "C", "C", "C", "C", "C", "C", "C", "C", "C", "C", "C", "C", "C", "C", "C", "C", "C", "C", "C", "C", "C", "C", "C", "C", "C", "C", "C", "C", "C", "C", "C", "C", "C", "C", "C", "C", "C", "C", "C", "C", "C", "C", "C", "C", "C", "C", "F", "F", "F", "F", "F", "F", "F", "F", "Sc", "Sc", "Sc", "Pd", "Pd", "Pd", "Pd", "Pd", "Pd", "Sc", "Sc", "Sc", "Sc", "Sc", "Sc", "Pd", "Pd", "Pd", "Sc", "Sc", "Sc", "Pd", "Pd", "Pd"], "cartesian_positions_angstrom": [[-7.77, 0.978, -16.709], [-1.057, 0.983, -16.708], [-4.418, 0.982, -16.706], [-2.738, 3.164, -16.645], [-9.454, 3.159, -16.643], [-6.094, 3.159, -16.635], [-2.743, 0.985, -14.691], [-9.437, 0.969, -14.688], [-6.106, 0.969, -14.68], [-1.055, 3.177, -14.047], [-4.416, 3.171, -14.022], [-7.768, 3.148, -14.002], [-8.81, 2.179, -11.918], [-5.031, 4.37, -11.913], [-6.29, 2.196, -11.925], [-1.26, 2.172, -11.921], [-7.554, 0.01, -11.922], [-0.008, 0.007, -11.926], [-3.771, 2.173, -11.916], [-2.514, 4.355, -11.916], [-5.03, 4.364, -10.497], [-0.003, 4.362, -10.506], [-8.81, 2.183, -10.496], [-6.298, 2.19, -10.505], [-7.557, 0.0, -10.501], [-2.52, -0.001, -10.503], [-3.778, 2.182, -10.496], [-1.258, 2.183, -10.498], [-7.555, 2.911, -10.021], [-6.295, 0.731, -10.028], [-8.814, 0.727, -10.023], [-2.519, 2.91, -10.026], [-3.775, 0.728, -10.018], [-1.262, 0.726, -10.025], [-10.071, 2.91, -10.024], [-5.036, 2.909, -10.023], [-7.552, 2.906, -8.467], [-8.812, 0.723, -8.469], [-6.294, 0.723, -8.47], [-2.518, 2.906, -8.473], [-1.259, 0.725, -8.471], [-3.776, 0.726, -8.469], [-10.068, 2.907, -8.471], [-5.039, 2.903, -8.47], [-8.808, 3.63, -7.961], [-7.553, 1.453, -7.96], [-1.258, 3.631, -7.962], [-10.069, 1.452, -7.963], [-6.295, 3.631, -7.96], [-2.519, 1.453, -7.961], [-5.034, 1.451, -7.963], [-3.779, 3.633, -7.964], [-7.551, 1.45, -6.414], [-1.257, 3.629, -6.414], [-6.293, 3.632, -6.417], [-8.808, 3.631, -6.417], [-2.518, 1.453, -6.415], [-10.069, 1.45, -6.418], [-5.034, 1.451, -6.418], [-3.778, 3.63, -6.416], [-1.257, 2.174, -5.902], [-7.551, 4.357, -5.906], [-8.811, 2.176, -5.907], [-10.066, 4.357, -5.907], [-6.292, 2.179, -5.907], [-3.777, 2.177, -5.904], [-2.518, -0.002, -5.907], [-5.037, -0.002, -5.905], [-8.811, 2.18, -4.365], [-1.258, 2.179, -4.363], [-0.0, 4.359, -4.368], [-6.29, 2.18, -4.365], [-3.779, 2.18, -4.366], [-7.551, -0.003, -4.366], [-5.034, -0.002, -4.367], [-2.519, 4.361, -4.367], [-3.777, 0.725, -3.859], [-5.034, 2.908, -3.856], [-1.258, 0.725, -3.857], [-2.519, 2.907, -3.858], [-8.811, 0.724, -3.859], [0.001, 2.91, -3.856], [-6.292, 0.724, -3.858], [-7.551, 2.903, -3.856], [-3.777, 0.727, -2.313], [-5.036, 2.907, -2.313], [-1.259, 0.727, -2.313], [-2.518, 2.907, -2.313], [-8.812, 0.727, -2.313], [0.0, 2.907, -2.313], [-6.294, 0.727, -2.313], [-7.553, 2.907, -2.313], [-2.518, 1.454, -1.799], [-3.777, 3.634, -1.799], [0.0, 1.454, -1.799], [-1.259, 3.634, -1.799], [-7.553, 1.454, -1.799], [-8.812, 3.634, -1.799], [-5.036, 1.454, -1.799], [-6.294, 3.634, -1.799], [-2.518, 1.454, -0.257], [-3.777, 3.634, -0.257], [0.0, 1.454, -0.257], [-1.259, 3.634, -0.257], [-7.553, 1.454, -0.257], [-8.812, 3.634, -0.257], [-5.036, 1.454, -0.257], [-6.294, 3.634, -0.257], [-1.259, 2.18, 0.257], [-2.518, 4.361, 0.257], [-8.812, 2.18, 0.257], [0.0, 4.361, 0.257], [-6.294, 2.18, 0.257], [-7.553, 4.361, 0.257], [-3.777, 2.18, 0.257], [-5.036, 4.361, 0.257], [-1.259, 2.18, 1.799], [-2.518, 4.361, 1.799], [-8.812, 2.18, 1.799], [0.0, 4.361, 1.799], [-6.294, 2.18, 1.799], [-7.553, 4.361, 1.799], [-3.777, 2.18, 1.799], [-5.036, 4.361, 1.799], [0.0, 2.907, 2.313], [-1.259, 0.727, 2.313], [-7.553, 2.907, 2.313], [-8.812, 0.727, 2.313], [-5.036, 2.907, 2.313], [-6.294, 0.727, 2.313], [-2.518, 2.907, 2.313], [-3.777, 0.727, 2.313], [0.001, 2.907, 3.858], [-1.258, 0.727, 3.856], [-7.553, 2.91, 3.859], [-8.815, 0.724, 3.857], [-5.037, 2.909, 3.855], [-6.292, 0.728, 3.856], [-2.517, 2.907, 3.856], [-3.778, 0.73, 3.86], [-6.293, 3.635, 4.366], [-10.071, 1.455, 4.369], [-3.775, 3.632, 4.368], [-2.515, 1.455, 4.372], [-5.036, 1.456, 4.369], [-7.554, 1.455, 4.364], [-8.813, 3.634, 4.366], [-1.258, 3.634, 4.365], [-6.297, 3.636, 5.904], [0.0, 1.455, 5.91], [-7.554, 1.456, 5.911], [-3.774, 3.635, 5.915], [-5.033, 1.456, 5.908], [-2.518, 1.454, 5.914], [-8.814, 3.635, 5.905], [-1.26, 3.639, 5.91], [-8.815, 2.182, 6.42], [-2.517, 0.004, 6.427], [-5.038, 0.003, 6.42], [-6.29, 2.184, 6.42], [-7.554, -0.0, 6.418], [0.0, 0.004, 6.42], [-3.775, 2.179, 6.426], [-1.259, 2.182, 6.424], [-8.813, 2.181, 7.976], [-2.519, 0.0, 7.98], [-5.036, -0.001, 7.976], [-7.553, 0.0, 7.977], [-6.289, 2.181, 7.98], [-3.777, 2.18, 7.985], [-1.256, 2.18, 7.986], [-10.071, -0.001, 7.98], [-7.553, 2.909, 8.453], [-3.777, 0.721, 8.446], [-8.812, 0.725, 8.45], [-2.518, 2.91, 8.452], [-5.034, 2.91, 8.458], [-6.291, 0.725, 8.449], [-10.067, 2.911, 8.462], [-1.26, 0.721, 8.455], [-7.551, 2.904, 9.866], [-5.036, 2.905, 9.879], [-2.51, 2.89, 9.872], [-8.815, 0.74, 9.873], [-3.781, 0.71, 9.866], [-10.051, 2.92, 9.879], [-6.298, 0.748, 9.872], [-1.251, 0.72, 9.876], [-2.353, 4.126, 11.953], [-5.702, 4.102, 11.978], [-9.067, 4.096, 12.001], [-4.02, 1.942, 12.638], [-7.387, 1.929, 12.647], [-0.695, 1.942, 12.645], [-4.034, 4.118, 14.597], [-7.389, 4.113, 14.604], [-0.674, 4.118, 14.604], [-5.706, 1.934, 14.66], [-9.068, 1.933, 14.663], [-2.354, 1.939, 14.665], [-2.356, 4.12, 17.01], [-5.711, 4.119, 17.008], [-9.069, 4.118, 17.008], [-0.68, 1.94, 17.054], [-4.036, 1.941, 17.056], [-7.391, 1.94, 17.05], [-2.354, 1.94, 19.414], [-5.713, 1.94, 19.413], [-9.067, 1.938, 19.412], [-0.676, 4.121, 19.368], [-4.036, 4.122, 19.372], [-7.392, 4.121, 19.365]]}, "structure_relaxed_in_r2scan": {"lattice_angstrom": [[0.0, 4.361, 0.0], [-10.071, 0.0, 0.0], [-1.29, -1.162, 40.591]], "species": ["Sc", "Sc", "Sc", "Pd", "Pd", "Pd", "Pd", "Pd", "Pd", "Sc", "Sc", "Sc", "F", "F", "F", "F", "F", "F", "F", "F", "C", "C", "C", "C", "C", "C", "C", "C", "C", "C", "C", "C", "C", "C", "C", "C", "C", "C", "C", "C", "C", "C", "C", "C", "C", "C", "C", "C", "C", "C", "C", "C", "C", "C", "C", "C", "C", "C", "C", "C", "C", "C", "C", "C", "C", "C", "C", "C", "C", "C", "C", "C", "C", "C", "C", "C", "C", "C", "C", "C", "C", "C", "C", "C", "C", "C", "C", "C", "C", "C", "C", "C", "C", "C", "C", "C", "C", "C", "C", "C", "C", "C", "C", "C", "C", "C", "C", "C", "C", "C", "C", "C", "C", "C", "C", "C", "C", "C", "C", "C", "C", "C", "C", "C", "C", "C", "C", "C", "C", "C", "C", "C", "C", "C", "C", "C", "C", "C", "C", "C", "C", "C", "C", "C", "C", "C", "C", "C", "C", "C", "C", "C", "C", "C", "C", "C", "C", "C", "C", "C", "C", "C", "C", "C", "C", "C", "C", "C", "C", "C", "C", "C", "C", "C", "C", "C", "C", "C", "C", "C", "F", "F", "F", "F", "F", "F", "F", "F", "Sc", "Sc", "Sc", "Pd", "Pd", "Pd", "Pd", "Pd", "Pd", "Sc", "Sc", "Sc", "Sc", "Sc", "Sc", "Pd", "Pd", "Pd", "Sc", "Sc", "Sc", "Pd", "Pd", "Pd"], "cartesian_positions_angstrom": [[-7.771, 0.964, -17.93], [-1.058, 0.966, -17.927], [-4.414, 0.965, -17.928], [-2.735, 3.151, -17.865], [-9.451, 3.15, -17.866], [-6.092, 3.15, -17.867], [-2.736, 0.972, -15.79], [-9.451, 0.971, -15.79], [-6.094, 0.972, -15.791], [-1.058, 3.154, -15.434], [-4.414, 3.154, -15.44], [-7.773, 3.152, -15.444], [-8.81, 2.181, -11.886], [-5.032, 4.364, -11.896], [-6.29, 2.177, -11.892], [-1.26, 2.183, -11.888], [-7.55, 0.001, -11.889], [0.003, 0.006, -11.89], [-3.771, 2.186, -11.892], [-2.518, 4.365, -11.891], [-5.036, 4.359, -10.532], [0.003, 4.36, -10.528], [-8.811, 2.18, -10.525], [-6.293, 2.179, -10.528], [-7.552, -0.003, -10.528], [-2.516, -0.002, -10.528], [-3.776, 2.18, -10.53], [-1.256, 2.18, -10.527], [-7.55, 2.905, -10.026], [-6.294, 0.725, -10.027], [-8.809, 0.726, -10.025], [-2.517, 2.906, -10.026], [-3.777, 0.725, -10.029], [-1.257, 0.726, -10.027], [-10.07, 2.907, -10.025], [-5.034, 2.906, -10.028], [-7.552, 2.909, -8.48], [-8.809, 0.73, -8.477], [-6.293, 0.727, -8.479], [-2.514, 2.908, -8.478], [-1.256, 0.73, -8.48], [-3.775, 0.727, -8.481], [-10.068, 2.91, -8.478], [-5.033, 2.908, -8.481], [-8.809, 3.636, -7.966], [-7.55, 1.456, -7.965], [-1.256, 3.637, -7.966], [-10.068, 1.457, -7.964], [-6.292, 3.634, -7.966], [-2.516, 1.454, -7.964], [-5.034, 1.454, -7.965], [-3.775, 3.634, -7.964], [-7.553, 1.455, -6.423], [-1.258, 3.637, -6.423], [-6.293, 3.634, -6.423], [-8.813, 3.637, -6.424], [-2.517, 1.454, -6.421], [-10.07, 1.458, -6.422], [-5.034, 1.452, -6.422], [-3.776, 3.633, -6.421], [-1.259, 2.183, -5.912], [-7.552, 4.361, -5.914], [-8.811, 2.184, -5.911], [-10.07, 4.365, -5.912], [-6.293, 2.18, -5.912], [-3.776, 2.18, -5.908], [-2.517, 0.0, -5.909], [-5.035, -0.002, -5.91], [-8.813, 2.184, -4.369], [-1.259, 2.182, -4.37], [-0.002, 4.362, -4.37], [-6.294, 2.182, -4.369], [-3.776, 2.181, -4.366], [-7.553, -0.0, -4.372], [-5.035, -0.001, -4.368], [-2.518, 4.36, -4.368], [-3.776, 0.727, -3.854], [-5.035, 2.907, -3.854], [-1.26, 0.729, -3.854], [-2.517, 2.907, -3.853], [-8.812, 0.729, -3.856], [-0.001, 2.909, -3.854], [-6.294, 0.728, -3.855], [-7.552, 2.908, -3.854], [-3.777, 0.727, -2.313], [-5.036, 2.907, -2.313], [-1.259, 0.727, -2.313], [-2.518, 2.907, -2.313], [-8.812, 0.727, -2.313], [0.0, 2.907, -2.313], [-6.294, 0.727, -2.313], [-7.553, 2.907, -2.313], [-2.518, 1.454, -1.799], [-3.777, 3.634, -1.799], [0.0, 1.454, -1.799], [-1.259, 3.634, -1.799], [-7.553, 1.454, -1.799], [-8.812, 3.634, -1.799], [-5.036, 1.454, -1.799], [-6.294, 3.634, -1.799], [-2.518, 1.454, -0.257], [-3.777, 3.634, -0.257], [0.0, 1.454, -0.257], [-1.259, 3.634, -0.257], [-7.553, 1.454, -0.257], [-8.812, 3.634, -0.257], [-5.036, 1.454, -0.257], [-6.294, 3.634, -0.257], [-1.259, 2.18, 0.257], [-2.518, 4.361, 0.257], [-8.812, 2.18, 0.257], [0.0, 4.361, 0.257], [-6.294, 2.18, 0.257], [-7.553, 4.361, 0.257], [-3.777, 2.18, 0.257], [-5.036, 4.361, 0.257], [-1.259, 2.18, 1.799], [-2.518, 4.361, 1.799], [-8.812, 2.18, 1.799], [0.0, 4.361, 1.799], [-6.294, 2.18, 1.799], [-7.553, 4.361, 1.799], [-3.777, 2.18, 1.799], [-5.036, 4.361, 1.799], [0.0, 2.907, 2.313], [-1.259, 0.727, 2.313], [-7.553, 2.907, 2.313], [-8.812, 0.727, 2.313], [-5.036, 2.907, 2.313], [-6.294, 0.727, 2.313], [-2.518, 2.907, 2.313], [-3.777, 0.727, 2.313], [0.001, 2.908, 3.854], [-1.258, 0.728, 3.855], [-7.552, 2.907, 3.854], [-8.809, 0.728, 3.855], [-5.035, 2.906, 3.853], [-6.293, 0.726, 3.853], [-2.518, 2.908, 3.856], [-3.778, 0.727, 3.856], [-6.294, 3.634, 4.369], [-10.069, 1.454, 4.369], [-3.778, 3.634, 4.369], [-2.518, 1.454, 4.369], [-5.037, 1.454, 4.369], [-7.55, 1.454, 4.368], [-8.811, 3.635, 4.37], [-1.258, 3.636, 4.37], [-6.296, 3.634, 5.911], [0.002, 1.454, 5.912], [-7.553, 1.453, 5.91], [-3.775, 3.635, 5.912], [-5.035, 1.453, 5.911], [-2.516, 1.453, 5.913], [-8.81, 3.634, 5.912], [-1.257, 3.637, 5.914], [-8.81, 2.182, 6.424], [-2.517, -0.0, 6.427], [-5.036, -0.002, 6.424], [-6.294, 2.181, 6.424], [-7.553, 0.001, 6.424], [0.003, 0.001, 6.424], [-3.776, 2.181, 6.424], [-1.257, 2.182, 6.425], [-8.808, 2.181, 7.971], [-2.514, 0.002, 7.976], [-5.034, -0.001, 7.973], [-7.555, 0.002, 7.972], [-6.293, 2.18, 7.972], [-3.772, 2.184, 7.972], [-1.257, 2.184, 7.973], [-10.067, 0.002, 7.972], [-7.551, 2.908, 8.474], [-3.775, 0.73, 8.474], [-8.811, 0.73, 8.478], [-2.515, 2.909, 8.478], [-5.034, 2.906, 8.475], [-6.294, 0.727, 8.475], [-10.067, 2.908, 8.474], [-1.254, 0.73, 8.476], [-7.558, 2.907, 9.838], [-5.033, 2.906, 9.838], [-2.516, 2.908, 9.839], [-8.804, 0.73, 9.841], [-3.776, 0.734, 9.838], [-10.068, 2.907, 9.838], [-6.304, 0.727, 9.839], [-1.254, 0.733, 9.84], [-2.347, 4.078, 13.158], [-5.703, 4.078, 13.157], [-9.06, 4.078, 13.156], [-4.025, 1.899, 13.495], [-7.382, 1.899, 13.495], [-0.669, 1.9, 13.495], [-4.025, 4.082, 15.571], [-7.382, 4.082, 15.57], [-0.668, 4.082, 15.57], [-5.704, 1.905, 15.629], [-9.06, 1.905, 15.628], [-2.346, 1.906, 15.63], [-2.347, 4.109, 17.962], [-5.704, 4.109, 17.962], [-9.061, 4.109, 17.962], [-0.668, 1.928, 17.99], [-4.026, 1.928, 17.99], [-7.382, 1.928, 17.99], [-2.347, 1.958, 20.327], [-5.704, 1.958, 20.327], [-9.061, 1.957, 20.327], [-0.669, 4.138, 20.295], [-4.025, 4.138, 20.296], [-7.382, 4.138, 20.295]]}}, {"contact_face": "(100)", "contact_strains_percent": [-2.7, -6.4], "area_angstrom2": 49.4, "formula": "C180F18Pd20Sc23", "electron_barrier_eV": 1.93, "hole_barrier_eV": 3.36, "interface_energy_J_per_m2": -6.22, "rough_electron_barriers_at_the_semiconductors_upper_and_lower_faces_from_the_field_in_its_middle_eV": [1.68, 2.19], "k_mesh": [6, 2, 1], "largest_force_eV_per_angstrom": 0.258, "relaxation_settled": false, "thickest_mixed_layer_angstrom": 0.0, "contact_atoms": 43, "contact_atoms_over_3.6_angstrom_from_the_semiconductors": 41, "structure_from_the_learned_potential": {"lattice_angstrom": [[0.0, 4.361, 0.0], [-11.33, -2.18, 0.0], [-3.857, -1.459, 39.484]], "species": ["Pd", "Pd", "Pd", "Pd", "Pd", "Sc", "Sc", "Sc", "Sc", "F", "F", "F", "F", "F", "F", "F", "F", "F", "C", "C", "C", "C", "C", "C", "C", "C", "C", "C", "C", "C", "C", "C", "C", "C", "C", "C", "C", "C", "C", "C", "C", "C", "C", "C", "C", "C", "C", "C", "C", "C", "C", "C", "C", "C", "C", "C", "C", "C", "C", "C", "C", "C", "C", "C", "C", "C", "C", "C", "C", "C", "C", "C", "C", "C", "C", "C", "C", "C", "C", "C", "C", "C", "C", "C", "C", "C", "C", "C", "C", "C", "C", "C", "C", "C", "C", "C", "C", "C", "C", "C", "C", "C", "C", "C", "C", "C", "C", "C", "C", "C", "C", "C", "C", "C", "C", "C", "C", "C", "C", "C", "C", "C", "C", "C", "C", "C", "C", "C", "C", "C", "C", "C", "C", "C", "C", "C", "C", "C", "C", "C", "C", "C", "C", "C", "C", "C", "C", "C", "C", "C", "C", "C", "C", "C", "C", "C", "C", "C", "C", "C", "C", "C", "C", "C", "C", "C", "C", "C", "C", "C", "C", "C", "C", "C", "C", "C", "C", "C", "C", "C", "C", "C", "C", "C", "C", "C", "C", "C", "C", "C", "C", "C", "C", "C", "C", "C", "C", "C", "F", "F", "F", "F", "F", "F", "F", "F", "F", "Sc", "Sc", "Sc", "Sc", "Pd", "Pd", "Pd", "Pd", "Pd", "Sc", "Sc", "Sc", "Sc", "Sc", "Pd", "Pd", "Pd", "Pd", "Pd", "Sc", "Sc", "Sc", "Sc", "Sc", "Pd", "Pd", "Pd", "Pd", "Pd", "Sc", "Sc", "Sc", "Sc", "Sc"], "cartesian_positions_angstrom": [[-6.0, -1.082, -15.765], [-3.686, 1.116, -15.554], [-8.309, 1.065, -15.532], [-1.515, 3.266, -15.399], [-10.49, -1.085, -15.393], [-4.111, 3.312, -13.943], [-7.879, -1.142, -13.93], [-1.568, 1.073, -13.875], [-10.435, 1.103, -13.87], [-6.303, 2.193, -11.946], [-5.026, 0.014, -11.94], [-7.562, 0.018, -11.926], [-8.835, 2.169, -11.927], [-2.523, -0.008, -11.925], [-3.755, 2.154, -11.929], [-0.019, 0.009, -11.918], [-10.065, -0.024, -11.902], [-1.235, 2.207, -11.901], [-6.303, 2.181, -10.523], [-5.037, -0.001, -10.511], [-7.557, -0.003, -10.497], [-3.776, 2.182, -10.497], [-8.819, 2.182, -10.487], [-2.518, 0.001, -10.485], [-10.076, 0.001, -10.476], [-0.003, 4.362, -10.479], [-1.261, 2.18, -10.474], [-6.298, 0.729, -10.035], [-5.042, 2.904, -10.04], [-7.556, -1.456, -10.035], [-3.78, 0.726, -10.032], [-8.815, 0.728, -10.025], [-10.075, -1.453, -10.016], [-1.26, 0.727, -10.019], [-2.521, 2.908, -10.019], [-11.334, 0.729, -10.016], [-6.294, 0.726, -8.472], [-5.041, 2.909, -8.474], [-7.556, -1.455, -8.472], [-3.781, 0.727, -8.473], [-8.812, 0.729, -8.468], [-10.069, -1.458, -8.461], [-1.26, 0.726, -8.461], [-11.334, 0.727, -8.462], [-2.521, 2.907, -8.464], [-6.298, -0.727, -7.961], [-5.038, 1.456, -7.965], [-3.781, 3.634, -7.963], [-7.553, 1.452, -7.964], [-2.521, 1.452, -7.956], [-8.813, -0.724, -7.958], [-10.074, 1.451, -7.952], [-1.263, 3.634, -7.951], [0.002, 1.453, -7.956], [-6.296, -0.727, -6.416], [-5.039, 1.452, -6.42], [-2.52, 1.452, -6.414], [-3.779, 3.634, -6.42], [-7.552, 1.453, -6.421], [-8.81, -0.727, -6.415], [-10.071, 1.453, -6.412], [-1.259, 3.633, -6.411], [-0.002, 1.455, -6.414], [-5.037, -0.001, -5.907], [-6.296, 2.18, -5.909], [-2.52, -0.002, -5.904], [-7.553, 0.001, -5.908], [-8.81, 2.18, -5.906], [-1.262, 2.179, -5.901], [-10.07, -0.001, -5.905], [-11.33, 2.182, -5.901], [-3.78, 2.18, -5.906], [-6.294, 2.182, -4.365], [-5.037, -0.001, -4.36], [-10.074, -0.001, -4.362], [0.001, -0.002, -4.36], [-1.261, 2.179, -4.36], [-2.517, 0.001, -4.361], [-7.554, -0.001, -4.364], [-8.812, 2.179, -4.363], [-3.776, 2.177, -4.362], [-5.034, 2.904, -3.85], [-2.519, 2.908, -3.85], [-3.777, 0.724, -3.85], [-0.003, 2.906, -3.848], [-1.257, 0.725, -3.849], [-8.814, 0.726, -3.85], [-10.07, -1.456, -3.85], [-6.296, 0.728, -3.852], [-7.554, -1.455, -3.851], [-5.036, 2.907, -2.313], [-2.518, 2.907, -2.313], [-3.777, 0.727, -2.313], [0.0, 2.907, -2.313], [-1.259, 0.727, -2.313], [-8.812, 0.727, -2.313], [-10.071, -1.454, -2.313], [-6.294, 0.727, -2.313], [-7.553, -1.454, -2.313], [-3.777, -0.727, -1.799], [-1.259, 3.634, -1.799], [-2.518, 1.454, -1.799], [-10.071, 1.454, -1.799], [0.0, 1.454, -1.799], [-7.553, 1.454, -1.799], [-8.812, -0.727, -1.799], [-5.036, 1.454, -1.799], [-6.294, -0.727, -1.799], [-3.777, -0.727, -0.257], [-1.259, 3.634, -0.257], [-2.518, 1.454, -0.257], [-10.071, 1.454, -0.257], [0.0, 1.454, -0.257], [-7.553, 1.454, -0.257], [-8.812, -0.727, -0.257], [-5.036, 1.454, -0.257], [-6.294, -0.727, -0.257], [-2.518, 0.0, 0.257], [0.0, 4.361, 0.257], [-1.259, 2.18, 0.257], [-8.812, 2.18, 0.257], [-10.071, 0.0, 0.257], [-6.294, 2.18, 0.257], [-7.553, 0.0, 0.257], [-3.777, 2.18, 0.257], [-5.036, 0.0, 0.257], [-2.518, 0.0, 1.799], [0.0, 4.361, 1.799], [-1.259, 2.18, 1.799], [-8.812, 2.18, 1.799], [-10.071, 0.0, 1.799], [-6.294, 2.18, 1.799], [-7.553, 0.0, 1.799], [-3.777, 2.18, 1.799], [-5.036, 0.0, 1.799], [-1.259, 0.727, 2.313], [-10.071, -1.454, 2.313], [0.0, 2.907, 2.313], [-7.553, -1.454, 2.313], [-8.812, 0.727, 2.313], [-5.036, 2.907, 2.313], [-6.294, 0.727, 2.313], [-2.518, 2.907, 2.313], [-3.777, 0.727, 2.313], [-1.258, 0.729, 3.853], [-10.068, -1.454, 3.853], [0.001, 2.904, 3.851], [-7.552, -1.452, 3.85], [-8.811, 0.726, 3.848], [-5.036, 2.907, 3.851], [-6.294, 0.728, 3.852], [-2.522, 2.905, 3.853], [-3.776, 0.727, 3.852], [-6.293, -0.726, 4.359], [-3.779, 3.634, 4.365], [-7.554, 1.456, 4.356], [-10.071, 1.452, 4.359], [0.001, 1.451, 4.363], [-5.033, 1.455, 4.364], [-2.517, 1.451, 4.367], [-1.259, 3.632, 4.365], [-8.81, -0.726, 4.361], [-7.55, 1.456, 5.901], [-10.071, 1.457, 5.902], [-0.005, 1.456, 5.91], [-1.261, 3.633, 5.912], [-6.294, -0.726, 5.91], [-5.033, 1.449, 5.912], [-8.814, -0.727, 5.903], [-2.523, 1.454, 5.914], [-3.77, -0.73, 5.917], [-10.071, 0.002, 6.407], [-8.811, 2.181, 6.407], [-11.332, -2.182, 6.411], [-1.265, 2.182, 6.418], [-7.557, 0.001, 6.412], [-6.289, 2.179, 6.417], [-3.778, 2.176, 6.435], [-5.032, -0.003, 6.422], [-2.514, -0.0, 6.431], [-8.81, 2.177, 7.961], [-10.071, 0.0, 7.966], [-11.332, -2.177, 7.969], [-7.55, -0.002, 7.968], [-6.292, 2.174, 7.973], [-5.031, 0.002, 7.983], [-1.259, 2.187, 7.981], [-2.52, -0.004, 7.992], [-3.776, 2.18, 7.999], [-10.069, -1.45, 8.421], [-7.552, -1.456, 8.425], [-8.812, 0.724, 8.424], [-11.323, 0.731, 8.433], [-1.261, 0.731, 8.444], [-5.04, 2.912, 8.445], [-6.294, 0.723, 8.44], [-3.776, 0.724, 8.473], [-2.516, 2.908, 8.482], [-7.557, -1.416, 9.847], [-10.062, -1.486, 9.843], [-1.256, 0.754, 9.871], [-5.052, 2.88, 9.868], [-8.796, 0.728, 9.866], [-11.287, 0.74, 9.875], [-3.768, 0.727, 9.895], [-6.318, 0.709, 9.881], [-2.517, 2.9, 9.91], [-7.479, 1.793, 11.814], [-9.936, -0.35, 11.819], [-1.166, 3.92, 11.87], [-4.936, -0.3, 11.88], [-7.544, -0.368, 13.348], [-9.882, 1.818, 13.352], [-0.728, 1.773, 13.471], [-5.366, 1.856, 13.49], [-3.046, -0.349, 13.694], [-5.353, -0.348, 15.247], [-3.044, 1.826, 15.21], [-9.824, -0.368, 15.189], [-7.602, 1.823, 15.184], [-0.74, 3.985, 15.243], [-5.332, 1.827, 16.948], [-3.05, -0.359, 16.952], [-9.83, 1.814, 16.97], [-7.604, -0.359, 16.958], [-0.766, 1.81, 16.958], [-5.319, -0.36, 18.72], [-3.054, 1.818, 18.704], [-9.847, -0.365, 18.721], [-7.579, 1.819, 18.706], [-0.787, 3.993, 18.714], [-5.295, 1.818, 20.476], [-3.075, -0.366, 20.463], [-9.852, 1.816, 20.474], [-7.566, -0.36, 20.479], [-0.811, 1.81, 20.472], [-5.294, -0.363, 22.246], [-3.074, 1.813, 22.245], [-9.855, -0.363, 22.201], [-7.545, 1.823, 22.177], [-0.831, 3.986, 22.182]]}, "structure_relaxed_in_r2scan": {"lattice_angstrom": [[0.0, 4.361, 0.0], [-11.33, -2.18, 0.0], [-5.47, -1.45, 40.297]], "species": ["Pd", "Pd", "Pd", "Pd", "Pd", "Sc", "Sc", "Sc", "Sc", "F", "F", "F", "F", "F", "F", "F", "F", "F", "C", "C", "C", "C", "C", "C", "C", "C", "C", "C", "C", "C", "C", "C", "C", "C", "C", "C", "C", "C", "C", "C", "C", "C", "C", "C", "C", "C", "C", "C", "C", "C", "C", "C", "C", "C", "C", "C", "C", "C", "C", "C", "C", "C", "C", "C", "C", "C", "C", "C", "C", "C", "C", "C", "C", "C", "C", "C", "C", "C", "C", "C", "C", "C", "C", "C", "C", "C", "C", "C", "C", "C", "C", "C", "C", "C", "C", "C", "C", "C", "C", "C", "C", "C", "C", "C", "C", "C", "C", "C", "C", "C", "C", "C", "C", "C", "C", "C", "C", "C", "C", "C", "C", "C", "C", "C", "C", "C", "C", "C", "C", "C", "C", "C", "C", "C", "C", "C", "C", "C", "C", "C", "C", "C", "C", "C", "C", "C", "C", "C", "C", "C", "C", "C", "C", "C", "C", "C", "C", "C", "C", "C", "C", "C", "C", "C", "C", "C", "C", "C", "C", "C", "C", "C", "C", "C", "C", "C", "C", "C", "C", "C", "C", "C", "C", "C", "C", "C", "C", "C", "C", "C", "C", "C", "C", "C", "C", "C", "C", "C", "F", "F", "F", "F", "F", "F", "F", "F", "F", "Sc", "Sc", "Sc", "Sc", "Pd", "Pd", "Pd", "Pd", "Pd", "Sc", "Sc", "Sc", "Sc", "Sc", "Pd", "Pd", "Pd", "Pd", "Pd", "Sc", "Sc", "Sc", "Sc", "Sc", "Pd", "Pd", "Pd", "Pd", "Pd", "Sc", "Sc", "Sc", "Sc", "Sc"], "cartesian_positions_angstrom": [[-4.81, -1.485, -15.95], [-2.667, 0.69, -15.643], [-6.768, 0.71, -16.291], [-0.753, 2.849, -15.106], [-8.715, -1.425, -16.28], [-3.105, 2.884, -14.02], [-6.935, -1.426, -14.247], [-0.242, 0.538, -13.087], [-9.472, 0.778, -14.719], [-6.318, 2.172, -11.926], [-5.057, -0.008, -11.916], [-7.592, -0.054, -11.875], [-7.521, 0.878, -13.917], [-2.477, -0.009, -11.938], [-3.811, 2.18, -11.933], [1.671, 0.236, -13.458], [-10.149, 0.024, -11.944], [-1.293, 2.17, -11.918], [-6.341, 2.18, -10.513], [-5.065, 0.0, -10.521], [-7.6, -0.02, -10.498], [-3.798, 2.186, -10.504], [-8.826, 2.175, -10.549], [-2.522, 0.008, -10.486], [-10.089, -0.0, -10.513], [-0.019, 4.383, -10.611], [-1.268, 2.179, -10.469], [-6.33, 0.722, -10.036], [-5.066, 2.904, -10.035], [-7.615, -1.476, -10.025], [-3.798, 0.728, -10.037], [-8.842, 0.759, -10.05], [-10.076, -1.472, -10.083], [-1.253, 0.719, -10.029], [-2.535, 2.911, -10.029], [-11.345, 0.759, -10.055], [-6.318, 0.725, -8.48], [-5.06, 2.908, -8.474], [-7.57, -1.453, -8.471], [-3.794, 0.728, -8.469], [-8.835, 0.719, -8.483], [-10.093, -1.445, -8.497], [-1.272, 0.732, -8.473], [-11.344, 0.734, -8.486], [-2.536, 2.91, -8.469], [-6.317, -0.726, -7.96], [-5.06, 1.454, -7.969], [-3.798, 3.632, -7.966], [-7.578, 1.454, -7.968], [-2.533, 1.455, -7.962], [-8.834, -0.728, -7.966], [-10.09, 1.46, -7.979], [-1.273, 3.637, -7.969], [-0.014, 1.459, -7.968], [-6.305, -0.722, -6.42], [-5.049, 1.454, -6.424], [-2.532, 1.455, -6.421], [-3.788, 3.636, -6.421], [-7.565, 1.452, -6.425], [-8.824, -0.729, -6.423], [-10.084, 1.455, -6.429], [-1.272, 3.636, -6.426], [-0.013, 1.456, -6.425], [-5.046, 0.001, -5.909], [-6.307, 2.184, -5.912], [-2.529, 0.002, -5.908], [-7.566, 0.002, -5.908], [-8.824, 2.179, -5.91], [-1.271, 2.183, -5.91], [-10.083, 0.002, -5.91], [-11.342, 2.18, -5.912], [-3.791, 2.182, -5.91], [-6.298, 2.181, -4.37], [-5.04, 0.002, -4.368], [-10.078, -0.002, -4.367], [-0.008, 0.001, -4.37], [-1.267, 2.181, -4.369], [-2.524, 0.002, -4.367], [-7.559, -0.0, -4.367], [-8.819, 2.179, -4.367], [-3.782, 2.181, -4.367], [-5.04, 2.909, -3.855], [-2.523, 2.908, -3.855], [-3.783, 0.728, -3.852], [-0.008, 2.908, -3.855], [-1.265, 0.729, -3.852], [-8.819, 0.725, -3.854], [-10.078, -1.456, -3.854], [-6.3, 0.729, -3.854], [-7.558, -1.454, -3.856], [-5.036, 2.907, -2.313], [-2.518, 2.907, -2.313], [-3.777, 0.727, -2.313], [0.0, 2.907, -2.313], [-1.259, 0.727, -2.313], [-8.812, 0.727, -2.313], [-10.071, -1.454, -2.313], [-6.294, 0.727, -2.313], [-7.553, -1.454, -2.313], [-3.777, -0.727, -1.799], [-1.259, 3.634, -1.799], [-2.518, 1.454, -1.799], [-10.071, 1.454, -1.799], [0.0, 1.454, -1.799], [-7.553, 1.454, -1.799], [-8.812, -0.727, -1.799], [-5.036, 1.454, -1.799], [-6.294, -0.727, -1.799], [-3.777, -0.727, -0.257], [-1.259, 3.634, -0.257], [-2.518, 1.454, -0.257], [-10.071, 1.454, -0.257], [0.0, 1.454, -0.257], [-7.553, 1.454, -0.257], [-8.812, -0.727, -0.257], [-5.036, 1.454, -0.257], [-6.294, -0.727, -0.257], [-2.518, 0.0, 0.257], [0.0, 4.361, 0.257], [-1.259, 2.18, 0.257], [-8.812, 2.18, 0.257], [-10.071, 0.0, 0.257], [-6.294, 2.18, 0.257], [-7.553, 0.0, 0.257], [-3.777, 2.18, 0.257], [-5.036, 0.0, 0.257], [-2.518, 0.0, 1.799], [0.0, 4.361, 1.799], [-1.259, 2.18, 1.799], [-8.812, 2.18, 1.799], [-10.071, 0.0, 1.799], [-6.294, 2.18, 1.799], [-7.553, 0.0, 1.799], [-3.777, 2.18, 1.799], [-5.036, 0.0, 1.799], [-1.259, 0.727, 2.313], [-10.071, -1.454, 2.313], [0.0, 2.907, 2.313], [-7.553, -1.454, 2.313], [-8.812, 0.727, 2.313], [-5.036, 2.907, 2.313], [-6.294, 0.727, 2.313], [-2.518, 2.907, 2.313], [-3.777, 0.727, 2.313], [-1.253, 0.732, 3.858], [-10.07, -1.448, 3.854], [0.007, 2.914, 3.856], [-7.55, -1.447, 3.854], [-8.811, 0.732, 3.854], [-5.029, 2.912, 3.853], [-6.289, 0.734, 3.852], [-2.513, 2.914, 3.858], [-3.772, 0.733, 3.856], [-6.286, -0.72, 4.362], [-3.771, 3.64, 4.368], [-7.551, 1.458, 4.363], [-10.068, 1.46, 4.371], [0.004, 1.461, 4.371], [-5.029, 1.458, 4.368], [-2.513, 1.459, 4.367], [-1.252, 3.638, 4.368], [-8.814, -0.721, 4.366], [-7.546, 1.459, 5.902], [-10.06, 1.463, 5.917], [0.012, 1.464, 5.918], [-1.249, 3.644, 5.914], [-6.29, -0.718, 5.899], [-5.032, 1.464, 5.911], [-8.805, -0.716, 5.904], [-2.512, 1.464, 5.912], [-3.775, -0.715, 5.912], [-10.059, 0.012, 6.439], [-8.802, 2.192, 6.415], [-11.319, -2.17, 6.43], [-1.25, 2.187, 6.422], [-7.547, 0.004, 6.402], [-6.289, 2.191, 6.415], [-3.772, 2.192, 6.423], [-5.036, 0.01, 6.428], [-2.512, 0.008, 6.417], [-8.788, 2.172, 7.975], [-10.02, 0.027, 8.015], [-11.305, -2.168, 7.99], [-7.544, 0.032, 7.947], [-6.299, 2.174, 7.974], [-5.065, 0.028, 7.997], [-1.243, 2.192, 7.983], [-2.514, 0.015, 7.972], [-3.78, 2.195, 7.982], [-10.037, -1.437, 8.473], [-7.544, -1.422, 8.36], [-8.756, 0.743, 8.513], [-11.303, 0.736, 8.472], [-1.248, 0.733, 8.461], [-5.05, 2.928, 8.44], [-6.324, 0.74, 8.512], [-3.784, 0.734, 8.462], [-2.513, 2.92, 8.46], [-7.536, -1.398, 9.896], [-10.034, -1.463, 9.869], [-1.244, 0.729, 9.866], [-5.055, 2.916, 9.868], [-9.362, 0.746, 11.377], [-11.334, 0.752, 9.866], [-3.762, 0.744, 9.841], [-5.589, 0.899, 11.378], [-2.521, 2.916, 9.871], [-7.511, 0.82, 10.662], [-9.738, -0.76, 12.671], [-1.342, 3.61, 12.169], [-5.147, -1.036, 12.143], [-7.307, -0.927, 13.56], [-10.609, 1.408, 14.006], [-1.153, 1.408, 13.756], [-5.341, 1.308, 14.042], [-3.262, -0.8, 13.95], [-5.611, -0.828, 15.702], [-3.301, 1.395, 15.65], [-10.114, -0.791, 15.73], [-7.925, 1.331, 15.138], [-1.115, 3.584, 15.711], [-5.63, 1.383, 17.42], [-3.378, -0.765, 17.408], [-10.004, 1.398, 17.391], [-7.838, -0.783, 17.31], [-1.008, 1.419, 17.424], [-5.607, -0.765, 19.246], [-3.352, 1.428, 19.092], [-9.997, -0.766, 19.171], [-7.792, 1.41, 19.11], [-0.988, 3.608, 19.07], [-5.626, 1.42, 20.908], [-3.328, -0.731, 20.812], [-9.899, 1.419, 20.907], [-7.714, -0.759, 21.069], [-1.025, 1.447, 20.693], [-5.554, -0.751, 23.497], [-3.389, 1.461, 22.439], [-10.001, -0.75, 22.639], [-7.742, 1.428, 22.801], [-0.924, 3.631, 22.361]]}}, {"contact_face": "(110)", "contact_strains_percent": [-4.4, -6.4], "area_angstrom2": 54.9, "formula": "C180F20Pd24Sc24", "electron_barrier_eV": 0.22, "hole_barrier_eV": 5.07, "interface_energy_J_per_m2": -4.55, "k_mesh": [6, 2, 1], "largest_force_eV_per_angstrom": 0.229, "relaxation_settled": false, "thickest_mixed_layer_angstrom": 0.0, "contact_atoms": 48, "contact_atoms_over_3.6_angstrom_from_the_semiconductors": 48, "structure_from_the_learned_potential": {"lattice_angstrom": [[0.0, 4.361, 0.0], [-12.589, 0.0, 0.0], [-5.704, -2.107, 36.966]], "species": ["Sc", "Sc", "Sc", "Sc", "Pd", "Pd", "Pd", "Pd", "Pd", "Pd", "Pd", "Pd", "Sc", "Sc", "Sc", "Sc", "F", "F", "F", "F", "F", "F", "F", "F", "F", "F", "C", "C", "C", "C", "C", "C", "C", "C", "C", "C", "C", "C", "C", "C", "C", "C", "C", "C", "C", "C", "C", "C", "C", "C", "C", "C", "C", "C", "C", "C", "C", "C", "C", "C", "C", "C", "C", "C", "C", "C", "C", "C", "C", "C", "C", "C", "C", "C", "C", "C", "C", "C", "C", "C", "C", "C", "C", "C", "C", "C", "C", "C", "C", "C", "C", "C", "C", "C", "C", "C", "C", "C", "C", "C", "C", "C", "C", "C", "C", "C", "C", "C", "C", "C", "C", "C", "C", "C", "C", "C", "C", "C", "C", "C", "C", "C", "C", "C", "C", "C", "C", "C", "C", "C", "C", "C", "C", "C", "C", "C", "C", "C", "C", "C", "C", "C", "C", "C", "C", "C", "C", "C", "C", "C", "C", "C", "C", "C", "C", "C", "C", "C", "C", "C", "C", "C", "C", "C", "C", "C", "C", "C", "C", "C", "C", "C", "C", "C", "C", "C", "C", "C", "C", "C", "C", "C", "C", "C", "C", "C", "C", "C", "C", "C", "C", "C", "C", "C", "C", "C", "C", "C", "C", "C", "C", "C", "C", "C", "C", "C", "F", "F", "F", "F", "F", "F", "F", "F", "F", "F", "Sc", "Sc", "Sc", "Sc", "Pd", "Pd", "Pd", "Pd", "Pd", "Pd", "Pd", "Pd", "Sc", "Sc", "Sc", "Sc", "Sc", "Sc", "Sc", "Sc", "Pd", "Pd", "Pd", "Pd", "Sc", "Sc", "Sc", "Sc", "Pd", "Pd", "Pd", "Pd"], "cartesian_positions_angstrom": [[-2.5, 1.806, -14.848], [-11.937, 1.802, -14.841], [-8.792, 1.798, -14.847], [-5.649, 1.803, -14.844], [-0.926, 3.986, -14.533], [-4.075, 3.987, -14.53], [-7.222, 3.98, -14.519], [-10.366, 3.98, -14.521], [-0.929, 1.807, -12.678], [-4.069, 1.808, -12.677], [-10.358, 1.794, -12.671], [-7.227, 1.795, -12.67], [-2.497, 4.0, -11.965], [-11.939, 3.982, -11.975], [-5.643, 3.984, -11.973], [-8.791, 3.96, -11.954], [-10.068, 2.915, -9.865], [-5.038, 2.891, -9.864], [-7.555, 2.902, -9.861], [-11.329, 0.739, -9.862], [-8.812, 0.734, -9.863], [-3.765, 0.719, -9.869], [-2.517, 2.898, -9.864], [-6.295, 0.732, -9.868], [-12.58, 2.899, -9.867], [-1.261, 0.734, -9.864], [-3.774, 0.724, -8.452], [-10.069, 2.908, -8.446], [-11.33, 0.722, -8.446], [-8.813, 0.721, -8.446], [-6.293, 0.719, -8.448], [-5.036, 2.908, -8.446], [-1.26, 0.726, -8.447], [-7.558, 2.906, -8.446], [-2.518, 2.909, -8.445], [-12.585, 2.909, -8.448], [-5.034, 1.451, -7.975], [-2.517, 1.453, -7.974], [-7.553, 1.45, -7.974], [-8.812, 3.63, -7.968], [-3.776, 3.638, -7.968], [-10.071, 1.451, -7.972], [-11.328, 3.633, -7.968], [0.001, 1.454, -7.976], [-1.259, 3.639, -7.967], [-6.298, 3.628, -7.97], [-5.036, 1.453, -6.421], [-2.516, 1.455, -6.419], [-8.81, 3.63, -6.415], [-3.775, 3.636, -6.417], [-7.551, 1.451, -6.418], [-10.071, 1.45, -6.418], [-12.588, 1.453, -6.421], [-11.33, 3.633, -6.417], [-1.258, 3.634, -6.415], [-6.295, 3.632, -6.415], [-10.07, -0.004, -5.906], [-7.553, -0.004, -5.905], [-5.037, -0.0, -5.906], [-11.326, 2.178, -5.91], [-8.812, 2.174, -5.907], [-6.294, 2.177, -5.903], [0.001, -0.001, -5.905], [-3.778, 2.18, -5.908], [-1.257, 2.182, -5.905], [-2.516, 4.363, -5.907], [-7.552, -0.0, -4.361], [-5.037, 0.002, -4.364], [-10.071, -0.003, -4.362], [-6.293, 2.182, -4.359], [-3.778, 2.18, -4.363], [-12.588, 4.358, -4.361], [-8.811, 2.179, -4.362], [-2.518, -0.001, -4.363], [-11.328, 2.178, -4.364], [-1.26, 2.179, -4.36], [-3.778, 0.726, -3.852], [-5.035, 2.911, -3.852], [-1.258, 0.723, -3.849], [-2.52, 2.906, -3.849], [-11.328, 0.722, -3.851], [0.002, 2.905, -3.848], [-8.813, 0.723, -3.85], [-10.07, 2.906, -3.849], [-6.293, 0.728, -3.851], [-7.552, 2.906, -3.849], [-3.777, 0.727, -2.313], [-5.036, 2.907, -2.313], [-1.259, 0.727, -2.313], [-2.518, 2.907, -2.313], [-11.33, 0.727, -2.313], [0.0, 2.907, -2.313], [-8.812, 0.727, -2.313], [-10.071, 2.907, -2.313], [-6.294, 0.727, -2.313], [-7.553, 2.907, -2.313], [-2.518, 1.454, -1.799], [-3.777, 3.634, -1.799], [0.0, 1.454, -1.799], [-1.259, 3.634, -1.799], [-10.071, 1.454, -1.799], [-11.33, 3.634, -1.799], [-7.553, 1.454, -1.799], [-8.812, 3.634, -1.799], [-5.036, 1.454, -1.799], [-6.294, 3.634, -1.799], [-2.518, 1.454, -0.257], [-3.777, 3.634, -0.257], [0.0, 1.454, -0.257], [-1.259, 3.634, -0.257], [-10.071, 1.454, -0.257], [-11.33, 3.634, -0.257], [-7.553, 1.454, -0.257], [-8.812, 3.634, -0.257], [-5.036, 1.454, -0.257], [-6.294, 3.634, -0.257], [-1.259, 2.18, 0.257], [-2.518, 4.361, 0.257], [-11.33, 2.18, 0.257], [0.0, 4.361, 0.257], [-8.812, 2.18, 0.257], [-10.071, 4.361, 0.257], [-6.294, 2.18, 0.257], [-7.553, 4.361, 0.257], [-3.777, 2.18, 0.257], [-5.036, 4.361, 0.257], [-1.259, 2.18, 1.799], [-2.518, 4.361, 1.799], [-11.33, 2.18, 1.799], [0.0, 4.361, 1.799], [-8.812, 2.18, 1.799], [-10.071, 4.361, 1.799], [-6.294, 2.18, 1.799], [-7.553, 4.361, 1.799], [-3.777, 2.18, 1.799], [-5.036, 4.361, 1.799], [0.0, 2.907, 2.313], [-1.259, 0.727, 2.313], [-10.071, 2.907, 2.313], [-11.33, 0.727, 2.313], [-7.553, 2.907, 2.313], [-8.812, 0.727, 2.313], [-5.036, 2.907, 2.313], [-6.294, 0.727, 2.313], [-2.518, 2.907, 2.313], [-3.777, 0.727, 2.313], [0.003, 2.905, 3.853], [-1.256, 0.726, 3.852], [-10.07, 2.909, 3.853], [-11.331, 0.724, 3.852], [-7.552, 2.911, 3.85], [-8.809, 0.728, 3.849], [-5.036, 2.904, 3.848], [-6.29, 0.724, 3.846], [-2.52, 2.906, 3.85], [-3.778, 0.725, 3.853], [-7.546, 1.456, 4.353], [-10.07, 1.454, 4.359], [-6.292, 3.634, 4.353], [-5.038, 1.452, 4.357], [-1.259, 3.631, 4.362], [-11.329, 3.632, 4.363], [-8.81, 3.635, 4.356], [0.001, 1.454, 4.357], [-3.78, 3.631, 4.359], [-2.518, 1.452, 4.358], [-7.552, 1.454, 5.899], [-10.072, 1.456, 5.905], [-1.255, 3.633, 5.911], [-6.291, 3.631, 5.899], [-11.335, 3.636, 5.908], [-5.036, 1.452, 5.903], [-12.588, 1.451, 5.899], [-2.517, 1.451, 5.907], [-8.813, 3.636, 5.9], [-3.777, 3.632, 5.903], [-5.034, -0.002, 6.416], [-6.297, 2.177, 6.412], [-11.332, 2.181, 6.414], [-10.071, 0.002, 6.411], [-1.256, 2.177, 6.42], [-12.589, 4.363, 6.419], [-8.808, 2.183, 6.408], [-7.552, 4.363, 6.411], [-2.519, -0.005, 6.415], [-3.779, 2.176, 6.414], [-5.037, -0.004, 7.965], [-11.328, 2.182, 7.967], [0.0, 0.0, 7.968], [-10.074, -0.005, 7.961], [-1.255, 2.18, 7.972], [-2.514, 4.36, 7.968], [-6.293, 2.178, 7.969], [-8.81, 2.178, 7.966], [-7.548, 4.353, 7.963], [-3.772, 2.18, 7.967], [-8.809, 0.719, 8.432], [-1.26, 0.726, 8.443], [-10.07, 2.908, 8.44], [-11.329, 0.726, 8.442], [-5.033, 2.905, 8.442], [-3.779, 0.72, 8.439], [-6.292, 0.721, 8.447], [-2.514, 2.908, 8.443], [0.004, 2.909, 8.447], [-7.552, 2.907, 8.441], [-1.254, 0.747, 9.859], [-8.805, 0.734, 9.848], [-10.066, 2.912, 9.853], [-11.334, 0.729, 9.856], [-5.03, 2.901, 9.859], [-3.767, 0.724, 9.86], [-12.573, 2.91, 9.867], [-2.516, 2.892, 9.861], [-7.544, 2.893, 9.851], [-6.289, 0.711, 9.865], [-5.042, 4.074, 11.941], [-8.187, 4.047, 11.963], [-1.896, 4.047, 11.969], [-11.336, 4.03, 11.97], [-6.607, 1.882, 12.667], [-3.482, 1.882, 12.668], [-0.321, 1.866, 12.677], [-9.764, 1.867, 12.676], [-6.613, 4.058, 14.525], [-3.47, 4.058, 14.529], [-0.321, 4.051, 14.541], [-9.76, 4.051, 14.538], [-1.897, 1.874, 14.835], [-8.184, 1.874, 14.838], [-5.042, 1.879, 14.841], [-11.334, 1.87, 14.843], [-11.344, 4.057, 17.145], [-1.906, 4.058, 17.138], [-5.053, 4.06, 17.144], [-8.196, 4.059, 17.141], [-9.772, 1.879, 17.434], [-0.333, 1.879, 17.428], [-3.48, 1.88, 17.436], [-6.625, 1.88, 17.443], [-11.344, 1.878, 19.822], [-1.899, 1.876, 19.818], [-5.045, 1.878, 19.824], [-8.196, 1.879, 19.818], [-9.771, 4.06, 19.527], [-0.329, 4.059, 19.519], [-3.475, 4.059, 19.524], [-6.622, 4.06, 19.534]]}, "structure_relaxed_in_r2scan": {"lattice_angstrom": [[0.0, 4.361, 0.0], [-12.589, 0.0, 0.0], [-5.693, -2.146, 39.362]], "species": ["Sc", "Sc", "Sc", "Sc", "Pd", "Pd", "Pd", "Pd", "Pd", "Pd", "Pd", "Pd", "Sc", "Sc", "Sc", "Sc", "F", "F", "F", "F", "F", "F", "F", "F", "F", "F", "C", "C", "C", "C", "C", "C", "C", "C", "C", "C", "C", "C", "C", "C", "C", "C", "C", "C", "C", "C", "C", "C", "C", "C", "C", "C", "C", "C", "C", "C", "C", "C", "C", "C", "C", "C", "C", "C", "C", "C", "C", "C", "C", "C", "C", "C", "C", "C", "C", "C", "C", "C", "C", "C", "C", "C", "C", "C", "C", "C", "C", "C", "C", "C", "C", "C", "C", "C", "C", "C", "C", "C", "C", "C", "C", "C", "C", "C", "C", "C", "C", "C", "C", "C", "C", "C", "C", "C", "C", "C", "C", "C", "C", "C", "C", "C", "C", "C", "C", "C", "C", "C", "C", "C", "C", "C", "C", "C", "C", "C", "C", "C", "C", "C", "C", "C", "C", "C", "C", "C", "C", "C", "C", "C", "C", "C", "C", "C", "C", "C", "C", "C", "C", "C", "C", "C", "C", "C", "C", "C", "C", "C", "C", "C", "C", "C", "C", "C", "C", "C", "C", "C", "C", "C", "C", "C", "C", "C", "C", "C", "C", "C", "C", "C", "C", "C", "C", "C", "C", "C", "C", "C", "C", "C", "C", "C", "C", "C", "C", "C", "F", "F", "F", "F", "F", "F", "F", "F", "F", "F", "Sc", "Sc", "Sc", "Sc", "Pd", "Pd", "Pd", "Pd", "Pd", "Pd", "Pd", "Pd", "Sc", "Sc", "Sc", "Sc", "Sc", "Sc", "Sc", "Sc", "Pd", "Pd", "Pd", "Pd", "Sc", "Sc", "Sc", "Sc", "Pd", "Pd", "Pd", "Pd"], "cartesian_positions_angstrom": [[-2.505, 1.816, -16.091], [-11.939, 1.816, -16.091], [-8.792, 1.815, -16.094], [-5.651, 1.815, -16.096], [-0.928, 3.996, -15.777], [-4.077, 3.996, -15.767], [-7.222, 3.995, -15.762], [-10.365, 3.996, -15.769], [-0.928, 1.815, -13.778], [-4.076, 1.815, -13.773], [-10.367, 1.815, -13.774], [-7.222, 1.815, -13.77], [-2.501, 3.997, -13.375], [-11.942, 3.996, -13.38], [-5.648, 3.995, -13.375], [-8.795, 3.994, -13.37], [-10.064, 2.911, -9.837], [-5.029, 2.9, -9.832], [-7.55, 2.907, -9.835], [-11.324, 0.732, -9.838], [-8.812, 0.729, -9.834], [-3.772, 0.727, -9.833], [-2.519, 2.902, -9.833], [-6.301, 0.734, -9.834], [-12.594, 2.906, -9.839], [-1.266, 0.734, -9.835], [-3.776, 0.725, -8.468], [-10.07, 2.907, -8.473], [-11.329, 0.727, -8.473], [-8.813, 0.726, -8.469], [-6.297, 0.727, -8.469], [-5.037, 2.905, -8.466], [-1.261, 0.727, -8.47], [-7.556, 2.907, -8.471], [-2.519, 2.905, -8.468], [-12.589, 2.906, -8.474], [-5.036, 1.45, -7.968], [-2.518, 1.452, -7.967], [-7.555, 1.455, -7.968], [-8.813, 3.634, -7.969], [-3.778, 3.632, -7.966], [-10.071, 1.455, -7.97], [-11.33, 3.634, -7.974], [-0.0, 1.452, -7.973], [-1.259, 3.633, -7.97], [-6.297, 3.634, -7.968], [-5.036, 1.454, -6.421], [-2.52, 1.454, -6.421], [-8.811, 3.636, -6.421], [-3.777, 3.634, -6.418], [-7.552, 1.455, -6.421], [-10.071, 1.455, -6.422], [-12.59, 1.456, -6.426], [-11.33, 3.636, -6.426], [-1.261, 3.634, -6.422], [-6.295, 3.634, -6.421], [-10.071, 0.001, -5.908], [-7.552, 0.002, -5.908], [-5.036, 0.001, -5.908], [-11.332, 2.182, -5.91], [-8.811, 2.181, -5.909], [-6.293, 2.181, -5.909], [-0.001, 0.002, -5.91], [-3.778, 2.18, -5.909], [-1.261, 2.179, -5.91], [-2.518, 4.362, -5.908], [-7.553, 0.001, -4.368], [-5.037, 0.001, -4.368], [-10.071, 0.0, -4.368], [-6.294, 2.18, -4.368], [-3.777, 2.18, -4.369], [-12.589, 4.362, -4.368], [-8.813, 2.18, -4.368], [-2.518, 0.0, -4.366], [-11.329, 2.181, -4.368], [-1.259, 2.179, -4.37], [-3.778, 0.727, -3.856], [-5.035, 2.908, -3.856], [-1.259, 0.727, -3.854], [-2.518, 2.906, -3.855], [-11.329, 0.728, -3.855], [-0.001, 2.908, -3.856], [-8.813, 0.726, -3.855], [-10.072, 2.908, -3.854], [-6.295, 0.727, -3.854], [-7.553, 2.908, -3.856], [-3.777, 0.727, -2.313], [-5.036, 2.907, -2.313], [-1.259, 0.727, -2.313], [-2.518, 2.907, -2.313], [-11.33, 0.727, -2.313], [0.0, 2.907, -2.313], [-8.812, 0.727, -2.313], [-10.071, 2.907, -2.313], [-6.294, 0.727, -2.313], [-7.553, 2.907, -2.313], [-2.518, 1.454, -1.799], [-3.777, 3.634, -1.799], [0.0, 1.454, -1.799], [-1.259, 3.634, -1.799], [-10.071, 1.454, -1.799], [-11.33, 3.634, -1.799], [-7.553, 1.454, -1.799], [-8.812, 3.634, -1.799], [-5.036, 1.454, -1.799], [-6.294, 3.634, -1.799], [-2.518, 1.454, -0.257], [-3.777, 3.634, -0.257], [0.0, 1.454, -0.257], [-1.259, 3.634, -0.257], [-10.071, 1.454, -0.257], [-11.33, 3.634, -0.257], [-7.553, 1.454, -0.257], [-8.812, 3.634, -0.257], [-5.036, 1.454, -0.257], [-6.294, 3.634, -0.257], [-1.259, 2.18, 0.257], [-2.518, 4.361, 0.257], [-11.33, 2.18, 0.257], [0.0, 4.361, 0.257], [-8.812, 2.18, 0.257], [-10.071, 4.361, 0.257], [-6.294, 2.18, 0.257], [-7.553, 4.361, 0.257], [-3.777, 2.18, 0.257], [-5.036, 4.361, 0.257], [-1.259, 2.18, 1.799], [-2.518, 4.361, 1.799], [-11.33, 2.18, 1.799], [0.0, 4.361, 1.799], [-8.812, 2.18, 1.799], [-10.071, 4.361, 1.799], [-6.294, 2.18, 1.799], [-7.553, 4.361, 1.799], [-3.777, 2.18, 1.799], [-5.036, 4.361, 1.799], [0.0, 2.907, 2.313], [-1.259, 0.727, 2.313], [-10.071, 2.907, 2.313], [-11.33, 0.727, 2.313], [-7.553, 2.907, 2.313], [-8.812, 0.727, 2.313], [-5.036, 2.907, 2.313], [-6.294, 0.727, 2.313], [-2.518, 2.907, 2.313], [-3.777, 0.727, 2.313], [-0.001, 2.908, 3.854], [-1.259, 0.727, 3.852], [-10.071, 2.908, 3.85], [-11.329, 0.73, 3.854], [-7.553, 2.907, 3.855], [-8.813, 0.727, 3.852], [-5.036, 2.908, 3.853], [-6.295, 0.727, 3.851], [-2.519, 2.909, 3.851], [-3.775, 0.726, 3.856], [-7.553, 1.452, 4.369], [-10.07, 1.456, 4.369], [-6.294, 3.635, 4.367], [-5.037, 1.454, 4.368], [-1.262, 3.635, 4.369], [-11.329, 3.635, 4.368], [-8.814, 3.634, 4.368], [-0.001, 1.454, 4.37], [-3.777, 3.632, 4.37], [-2.515, 1.457, 4.368], [-7.553, 1.452, 5.909], [-10.071, 1.456, 5.907], [-1.26, 3.635, 5.908], [-6.293, 3.635, 5.907], [-11.331, 3.634, 5.91], [-5.036, 1.452, 5.909], [-12.59, 1.454, 5.91], [-2.516, 1.454, 5.907], [-8.814, 3.634, 5.908], [-3.778, 3.635, 5.91], [-5.035, -0.0, 6.425], [-6.295, 2.182, 6.422], [-11.33, 2.18, 6.424], [-10.072, 0.002, 6.423], [-1.259, 2.182, 6.424], [-12.591, 4.361, 6.423], [-8.812, 2.18, 6.422], [-7.554, 4.359, 6.422], [-2.518, 0.001, 6.421], [-3.776, 2.18, 6.422], [-5.033, -0.0, 7.967], [-11.332, 2.18, 7.966], [-0.001, 0.001, 7.965], [-10.07, 0.0, 7.967], [-1.26, 2.184, 7.966], [-2.518, 4.361, 7.963], [-6.295, 2.182, 7.967], [-8.813, 2.181, 7.964], [-7.552, 4.361, 7.965], [-3.778, 2.18, 7.966], [-8.811, 0.728, 8.468], [-1.26, 0.73, 8.467], [-10.072, 2.906, 8.467], [-11.331, 0.727, 8.472], [-5.035, 2.908, 8.472], [-3.776, 0.726, 8.47], [-6.292, 0.726, 8.468], [-2.52, 2.909, 8.468], [-0.001, 2.908, 8.47], [-7.555, 2.907, 8.47], [-1.254, 0.738, 9.831], [-8.813, 0.729, 9.831], [-10.073, 2.902, 9.83], [-11.33, 0.726, 9.837], [-5.031, 2.906, 9.836], [-3.767, 0.724, 9.834], [-12.591, 2.905, 9.834], [-2.523, 2.907, 9.831], [-7.554, 2.9, 9.832], [-6.298, 0.728, 9.83], [-5.046, 4.028, 13.192], [-8.194, 4.028, 13.198], [-1.9, 4.029, 13.203], [-11.341, 4.03, 13.203], [-6.619, 1.848, 13.576], [-3.475, 1.848, 13.581], [-0.325, 1.85, 13.587], [-9.766, 1.849, 13.583], [-6.619, 4.029, 15.577], [-3.477, 4.029, 15.587], [-0.326, 4.03, 15.598], [-9.763, 4.029, 15.591], [-1.903, 1.849, 15.891], [-8.188, 1.849, 15.893], [-5.05, 1.849, 15.895], [-11.337, 1.849, 15.891], [-11.338, 4.03, 18.193], [-1.904, 4.03, 18.193], [-5.051, 4.03, 18.198], [-8.188, 4.03, 18.196], [-9.763, 1.85, 18.542], [-0.326, 1.85, 18.531], [-3.477, 1.85, 18.548], [-6.62, 1.85, 18.567], [-11.343, 1.85, 20.966], [-1.895, 1.85, 20.966], [-5.043, 1.85, 20.972], [-8.198, 1.85, 20.971], [-9.77, 4.03, 20.593], [-0.325, 4.03, 20.583], [-3.47, 4.03, 20.599], [-6.621, 4.03, 20.618]]}}], "notes_on_the_results": {"notes": ["in cell 2 some or most of the terminating atoms have left the carbon, so the face is no longer as it's named", "the relaxation of cells 1, 2 and 3 stopped before it had settled, so those values aren't a fully relaxed interface's", "at electron barriers under 0.36 eV the Fermi level is inside r²SCAN's own conduction band, whose electrons may hold the barrier up", "the search could add or remove atoms at the chemical potentials given, as if from a reservoir, and the interface energy includes what that gained; had the two crystals been their only source, with pure elements left over, the same cells would give −4.96 J/m², or less if those elements reacted in turn"]}, "run_times": ["structure search with the learned potential PET-MAD, 4 runs (146 to 248 atoms): 1,053 to 2,162 s each on 16 vCPUs (AMD EPYC).", "r²SCAN relaxation in our DFT code, 3 runs (212 to 248 atoms): 912 to 3,643 s each on 16 vCPUs (Intel Xeon).", "r²SCAN single point in our DFT code, 3 runs (212 to 248 atoms): 804 to 1,063 s each on 16 vCPUs (AMD EPYC, Intel Xeon)."]}